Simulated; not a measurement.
{"series": "H that takes the H off one passivated site (at H106, a dangling bond on As, backed by one Al, one Ga and one In) in a stack of Al₂O₃ on As-terminated In₀.₅Ga₀.₅As(001), by that H", "what_changes": "that H", "about": "These values are gathered from the members' own records, and the series may have further members that aren't given here. A pair of members is compared in the methods that have both. The methods disagree on it if two put it in opposite orders, each by more than any stated margin, and it's otherwise too close to tell if one is within that margin. Signs are counted likewise. A percentage is null where the mean size is within the margin. Agreement between methods doesn't show that they're right.", "quantities": [{"quantity": "the barrier from the start, in eV", "methods_and_checks": ["Plane-wave PAW DFT, with waves that fade out about a cutoff of 510 eV and end at 561, the one k-point (¼, ¼, ¼) and 0.01 eV of Gaussian smearing. A learned potential proposed each route, and r²SCAN and HSE06 each relaxed its ends and its elastic band, unless a member's note says otherwise. The other hybrids are single points on HSE06's path, and the other functionals on r²SCAN's. Each member has its own lowest route, so the partner atoms can differ, as well as what the series changes. A route has a start and an end. Each is this route's own local minimum, with the reactants or the products side by side, and their lowest form can lie well under it. A site alone was relaxed once from the clean stack's structure, with no search for lower forms. Against 10 measured activation energies of H₂'s reaction with dangling bonds and of the H's loss, with zero-point terms, HSE06 was 0.35 eV off on average (16% of their size). That missed our marks, but beat predicting no change between like cases. The others' mean misses were: HISS 0.36 eV (17%), r²SCAN 0.39 eV (18%). At the Si and Ge of a channel, its barriers counted from H₂ in the gas were on average 0.33 eV too low (21%), and its energies to free an H atom 0.48 eV too high (18%). Some of the measured barriers count from H₂ dissolved in the oxide, which could move that first error by 0.1 eV (6%) either way. Those are all in Si, SiGe, SiC or SiO₂, and no other material's, passivant's or step's energy was checked. For Al₂O₃ on As-terminated In₀.₅Ga₀.₅As(001), the HSE06 barrier for holes from In₀.₅Ga₀.₅As into amorphous Al₂O₃, as a mean over its interfaces, is 1.17 eV (44%) over one laboratory's measurement. For Al₂O₃ on As-terminated In₀.₅Ga₀.₅As(001), the HSE06 barrier for electrons from the valence edge of In₀.₅Ga₀.₅As into amorphous Al₂O₃, as a mean over its interfaces, is 1.76 eV (52%) under the median of 2 laboratories' measurements. On Al₂O₃ on As-terminated In₀.₅Ga₀.₅As(001): Its faces' As was allowed to bond to the film's metal but not to O, which sets a large dipole. Seven As atoms there are threefold. In HSE06 the film's bands, and probably its defects' levels with them, lie 1.7 eV lower against the channel than on a cation-terminated (001) face, and the barrier for electrons is 1.1 eV in place of 2.8. Measured barriers are nearer the latter."], "members": [{"member": "H in a bond of the channel, with the charge +1", "note": "The step is As–H + H in a bond of the channel → bare As + H₂, in a cell of charge +1. In HSE06 and r²SCAN the step between the relaxed ends differs from its name, as As98–As101 also forms. In HSE06 and r²SCAN H249 starts on As87 alone, and not midway in a bond.", "HSE06": 1.37, "HISS": 1.62, "r²SCAN": 1.26}, {"member": "H in a bond of the channel, with the charge −1", "note": "The step is As–H + H in a bond of the channel → bare As + H₂, in a cell of charge −1. In HSE06 and r²SCAN H249 starts on As104 alone, and not midway in a bond. In HSE06 and r²SCAN the end's H₂ is stretched, so it is bound to the site and not free. In HSE06 and r²SCAN the end lies under 0.03 eV below the top, and so is hardly a minimum. The two paths differ in whether As104–Al225, Al166–O209, O110–Al122 and O137–Al138 change, so some of the functionals' spread may come from that.", "HSE06": 1.15, "HISS": 1.2, "r²SCAN": 1.22}, {"member": "a proton on an anion", "note": "The step is As–H + H on an anion → bare As + H₂, in a cell of charge +1. In HSE06 and r²SCAN the step between the relaxed ends differs from its name, as As98–As101 also forms.", "HSE06": 1.04, "HISS": 1.24, "r²SCAN": 0.92}], "agreement": {"margin": 0.05, "all methods": {"on_each_member's_sign": {"agree": 3, "disagree": 0}, "on_each_pair's_order": {"agree": 1, "disagree": 0, "too_close_to_tell": 2}}, "HISS against HSE06": {"on_each_member's_sign": {"agree": 3, "disagree": 0}, "on_each_pair's_order": {"agree": 2, "disagree": 0, "too_close_to_tell": 1}, "mean_difference": 0.167, "mean_absolute_difference_as_percent_of_the_mean_size": 14.0, "mean_absolute_difference_in_changes_between_members_as_percent_of_their_mean_size": 60.6}, "r²SCAN against HSE06": {"on_each_member's_sign": {"agree": 3, "disagree": 0}, "on_each_pair's_order": {"agree": 2, "disagree": 0, "too_close_to_tell": 1}, "mean_difference": -0.0533, "mean_absolute_difference_as_percent_of_the_mean_size": 8.4, "mean_absolute_difference_in_changes_between_members_as_percent_of_their_mean_size": 57.6}}}, {"quantity": "the reverse barrier, in eV", "methods_and_checks": ["Plane-wave PAW DFT, with waves that fade out about a cutoff of 510 eV and end at 561, the one k-point (¼, ¼, ¼) and 0.01 eV of Gaussian smearing. A learned potential proposed each route, and r²SCAN and HSE06 each relaxed its ends and its elastic band, unless a member's note says otherwise. The other hybrids are single points on HSE06's path, and the other functionals on r²SCAN's. Each member has its own lowest route, so the partner atoms can differ, as well as what the series changes. A route has a start and an end. Each is this route's own local minimum, with the reactants or the products side by side, and their lowest form can lie well under it. A site alone was relaxed once from the clean stack's structure, with no search for lower forms. Against 10 measured activation energies of H₂'s reaction with dangling bonds and of the H's loss, with zero-point terms, HSE06 was 0.35 eV off on average (16% of their size). That missed our marks, but beat predicting no change between like cases. The others' mean misses were: HISS 0.36 eV (17%), r²SCAN 0.39 eV (18%). At the Si and Ge of a channel, its barriers counted from H₂ in the gas were on average 0.33 eV too low (21%), and its energies to free an H atom 0.48 eV too high (18%). Some of the measured barriers count from H₂ dissolved in the oxide, which could move that first error by 0.1 eV (6%) either way. Those are all in Si, SiGe, SiC or SiO₂, and no other material's, passivant's or step's energy was checked. For Al₂O₃ on As-terminated In₀.₅Ga₀.₅As(001), the HSE06 barrier for holes from In₀.₅Ga₀.₅As into amorphous Al₂O₃, as a mean over its interfaces, is 1.17 eV (44%) over one laboratory's measurement. For Al₂O₃ on As-terminated In₀.₅Ga₀.₅As(001), the HSE06 barrier for electrons from the valence edge of In₀.₅Ga₀.₅As into amorphous Al₂O₃, as a mean over its interfaces, is 1.76 eV (52%) under the median of 2 laboratories' measurements. On Al₂O₃ on As-terminated In₀.₅Ga₀.₅As(001): Its faces' As was allowed to bond to the film's metal but not to O, which sets a large dipole. Seven As atoms there are threefold. In HSE06 the film's bands, and probably its defects' levels with them, lie 1.7 eV lower against the channel than on a cation-terminated (001) face, and the barrier for electrons is 1.1 eV in place of 2.8. Measured barriers are nearer the latter."], "members": [{"member": "H in a bond of the channel, with the charge +1", "note": "The step is As–H + H in a bond of the channel → bare As + H₂, in a cell of charge +1. In HSE06 and r²SCAN the step between the relaxed ends differs from its name, as As98–As101 also forms. In HSE06 and r²SCAN H249 starts on As87 alone, and not midway in a bond.", "HSE06": 1.08, "HISS": 1.28, "r²SCAN": 0.98}, {"member": "H in a bond of the channel, with the charge −1", "note": "The step is As–H + H in a bond of the channel → bare As + H₂, in a cell of charge −1. In HSE06 and r²SCAN H249 starts on As104 alone, and not midway in a bond. In HSE06 and r²SCAN the end's H₂ is stretched, so it is bound to the site and not free. In HSE06 and r²SCAN the end lies under 0.03 eV below the top, and so is hardly a minimum. The two paths differ in whether As104–Al225, Al166–O209, O110–Al122 and O137–Al138 change, so some of the functionals' spread may come from that.", "HSE06": 0.02, "HISS": 0.03, "r²SCAN": 0.01}, {"member": "a proton on an anion", "note": "The step is As–H + H on an anion → bare As + H₂, in a cell of charge +1. In HSE06 and r²SCAN the step between the relaxed ends differs from its name, as As98–As101 also forms.", "HSE06": 0.78, "HISS": 0.94, "r²SCAN": 0.75}], "agreement": {"margin": 0.05, "all methods": {"on_each_member's_sign": {"agree": 2, "disagree": 0, "too_close_to_tell": 1}, "on_each_pair's_order": {"agree": 3, "disagree": 0}}, "HISS against HSE06": {"on_each_member's_sign": {"agree": 2, "disagree": 0, "too_close_to_tell": 1}, "on_each_pair's_order": {"agree": 3, "disagree": 0}, "mean_difference": 0.123, "mean_absolute_difference_as_percent_of_the_mean_size": 19.7, "mean_absolute_difference_in_changes_between_members_as_percent_of_their_mean_size": 17.9}, "r²SCAN against HSE06": {"on_each_member's_sign": {"agree": 2, "disagree": 0, "too_close_to_tell": 1}, "on_each_pair's_order": {"agree": 3, "disagree": 0}, "mean_difference": -0.0467, "mean_absolute_difference_as_percent_of_the_mean_size": 7.4, "mean_absolute_difference_in_changes_between_members_as_percent_of_their_mean_size": 8.5}}}, {"quantity": "the reaction energy, in eV", "methods_and_checks": ["Plane-wave PAW DFT, with waves that fade out about a cutoff of 510 eV and end at 561, the one k-point (¼, ¼, ¼) and 0.01 eV of Gaussian smearing. A learned potential proposed each route, and r²SCAN and HSE06 each relaxed its ends and its elastic band, unless a member's note says otherwise. The other hybrids are single points on HSE06's path, and the other functionals on r²SCAN's. Each member has its own lowest route, so the partner atoms can differ, as well as what the series changes. A route has a start and an end. Each is this route's own local minimum, with the reactants or the products side by side, and their lowest form can lie well under it. A site alone was relaxed once from the clean stack's structure, with no search for lower forms. Against 10 measured activation energies of H₂'s reaction with dangling bonds and of the H's loss, with zero-point terms, HSE06 was 0.35 eV off on average (16% of their size). That missed our marks, but beat predicting no change between like cases. The others' mean misses were: HISS 0.36 eV (17%), r²SCAN 0.39 eV (18%). At the Si and Ge of a channel, its barriers counted from H₂ in the gas were on average 0.33 eV too low (21%), and its energies to free an H atom 0.48 eV too high (18%). Some of the measured barriers count from H₂ dissolved in the oxide, which could move that first error by 0.1 eV (6%) either way. Those are all in Si, SiGe, SiC or SiO₂, and no other material's, passivant's or step's energy was checked. For Al₂O₃ on As-terminated In₀.₅Ga₀.₅As(001), the HSE06 barrier for holes from In₀.₅Ga₀.₅As into amorphous Al₂O₃, as a mean over its interfaces, is 1.17 eV (44%) over one laboratory's measurement. For Al₂O₃ on As-terminated In₀.₅Ga₀.₅As(001), the HSE06 barrier for electrons from the valence edge of In₀.₅Ga₀.₅As into amorphous Al₂O₃, as a mean over its interfaces, is 1.76 eV (52%) under the median of 2 laboratories' measurements. On Al₂O₃ on As-terminated In₀.₅Ga₀.₅As(001): Its faces' As was allowed to bond to the film's metal but not to O, which sets a large dipole. Seven As atoms there are threefold. In HSE06 the film's bands, and probably its defects' levels with them, lie 1.7 eV lower against the channel than on a cation-terminated (001) face, and the barrier for electrons is 1.1 eV in place of 2.8. Measured barriers are nearer the latter."], "members": [{"member": "H in a bond of the channel, with the charge +1", "note": "The step is As–H + H in a bond of the channel → bare As + H₂, in a cell of charge +1. In HSE06 and r²SCAN the step between the relaxed ends differs from its name, as As98–As101 also forms. In HSE06 and r²SCAN H249 starts on As87 alone, and not midway in a bond.", "HSE06": 0.28, "HISS": 0.34, "r²SCAN": 0.29}, {"member": "H in a bond of the channel, with the charge −1", "note": "The step is As–H + H in a bond of the channel → bare As + H₂, in a cell of charge −1. In HSE06 and r²SCAN H249 starts on As104 alone, and not midway in a bond. In HSE06 and r²SCAN the end's H₂ is stretched, so it is bound to the site and not free. In HSE06 and r²SCAN the end lies under 0.03 eV below the top, and so is hardly a minimum. The two paths differ in whether As104–Al225, Al166–O209, O110–Al122 and O137–Al138 change, so some of the functionals' spread may come from that.", "HSE06": 1.13, "HISS": 1.17, "r²SCAN": 1.21}, {"member": "a proton on an anion", "note": "The step is As–H + H on an anion → bare As + H₂, in a cell of charge +1. In HSE06 and r²SCAN the step between the relaxed ends differs from its name, as As98–As101 also forms.", "HSE06": 0.25, "HISS": 0.3, "r²SCAN": 0.17}], "agreement": {"margin": 0.05, "all methods": {"on_each_member's_sign": {"agree": 3, "disagree": 0}, "on_each_pair's_order": {"agree": 2, "disagree": 0, "too_close_to_tell": 1}}, "HISS against HSE06": {"on_each_member's_sign": {"agree": 3, "disagree": 0}, "on_each_pair's_order": {"agree": 2, "disagree": 0, "too_close_to_tell": 1}, "mean_difference": 0.05, "mean_absolute_difference_as_percent_of_the_mean_size": 9.0, "mean_absolute_difference_in_changes_between_members_as_percent_of_their_mean_size": 2.3}, "r²SCAN against HSE06": {"on_each_member's_sign": {"agree": 3, "disagree": 0}, "on_each_pair's_order": {"agree": 2, "disagree": 0, "too_close_to_tell": 1}, "mean_difference": 0.00333, "mean_absolute_difference_as_percent_of_the_mean_size": 10.2, "mean_absolute_difference_in_changes_between_members_as_percent_of_their_mean_size": 18.2}}}]}